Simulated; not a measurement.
{"formula": "CsLiThTe3", "space_group": "Cmcm", "property": "orbital make-up of the electronic states", "method": {"name": "r²SCAN+rVV10, with Löwdin's projections of the states", "program": "our DFT code", "known_error": "In our tests on 61 crystals, our DFT code and VASP agreed within 0.05 eV on a centre and 1 point on a share nine times in ten, but another choice of orbitals often changes a share by 10 to 60% of itself, and typically moves a centre by 0.1 eV, or by 0.3 for an early metal's d and 0.7 for a metal's p."}, "notes": ["Our DFT code projects the states on free atoms' orbitals, made orthogonal by Löwdin's method, and our own script averages over energy, so counts and shares are approximate.", "A shell's centre is the mean energy of the middle 80% of its filled states, over all its element's atoms, and its marks are the means around their 10% and 90% points. Its count includes its share of the bonds, so a formally empty shell has one too.", "Energies are from the valence-band top, and states are counted down to −12 eV, or −17 for Cs 5p, Th 6d, Te 5s and Te 5p. A shell may have gaps between its marks, so its centre is a mean and needn't be a level. Weight in a distant band can pull a mark far out, and the centre too.", "The shares of the highest filled and the lowest empty state are means over any states that are degenerate with them. Those within 0.3 eV can differ, since a flatter band nearby can outweigh that state.", "In reality the 5f states of Th are much changed by spin–orbit coupling and by correlation, which are left out, so their figures are only a rough guide.", "The rest of the states lies in shells that aren't named, such as most elements' outer s, or in no orbital, as between the atoms. Most metals' empty p shells aren't projected on, so their neighbours' counts and shares take in part of that weight.", "The empty d shell of Cs isn't projected on, so the other atoms' shares take in part of that weight.", "The d shell of Th is wide enough to take in part of the neighbours' states, so its weight in the filled states can be too high.", "The f shell of Th is empty in the free atom, so its count is mixed in from other states, and its weight in the filled states depends much on the projection.", "r²SCAN puts the empty f levels of Th too low, so their share of the lowest empty states can be too high.", "These states are calculated without spin–orbit coupling, which would split Cs 5p, Te 5p, Th 5f and Th 6d.", "The remaining notes are on the crystal's structure and ground state.", "The gap in r²SCAN+rVV10 is typically 20 to 30% too narrow, by our tests.", "With spin–orbit coupling a gap in r²SCAN+rVV10 is usually too narrow, so it needn't be nearer the real one than the gap without."], "structure": {"cell": {"a": 4.593, "b": 16.233, "c": 11.976}, "sites": [["Cs", "4c", 0, 0.2579, 0.25], ["Li", "4c", 0, 0.5405, 0.25], ["Th", "4a", 0, 0, 0], ["Te", "4c", 0, 0.9451, 0.25], ["Te", "8f", 0, 0.3731, 0.5505]], "relaxed_in": "r²SCAN+rVV10", "starting_structure": "a calculated one from the Open Quantum Materials Database"}, "values": {"filled_shells": {"Cs 5p": {"electrons_per_atom": 6.0, "centre_eV": -7.84, "lower_mark_eV": -8.0, "upper_mark_eV": -7.8}, "Th 6d": {"electrons_per_atom": 2.4, "centre_eV": null, "lower_mark_eV": null, "upper_mark_eV": -0.9}, "Th 5f": {"electrons_per_atom": 0.6, "centre_eV": -0.62, "lower_mark_eV": -2.8, "upper_mark_eV": -0.1}, "Te 5s": {"electrons_per_atom": 1.7, "centre_eV": -9.66, "lower_mark_eV": -10.1, "upper_mark_eV": -8.7}, "Te 5p": {"electrons_per_atom": 4.7, "centre_eV": -1.17, "lower_mark_eV": -2.3, "upper_mark_eV": -0.3}}, "shares_within_0.3_eV_of_the_valence_band_top_percent": {"Te 5p": 86, "Th 5f": 10, "Th 6d": 2, "the rest": 3}, "shares_within_0.3_eV_of_the_conduction_band_bottom_percent": {"Th 6d": 74, "Th 5f": 7, "Te 5p": 6, "Te 5s": 1, "the rest": 12}, "shares_of_the_highest_filled_state_percent": {"Te 5p": 94, "Th 5f": 2, "Th 6d": 1, "the rest": 3}, "shares_of_the_lowest_empty_state_percent": {"Th 6d": 72, "Te 5p": 7, "Te 5s": 1, "the rest": 20}}, "ground_state": {"method": "r²SCAN+rVV10", "program": "our DFT code", "energy_above_hull_meV_per_atom": 0, "magnetic_order": "none"}, "notes_on_the_results": {"notes": ["Part of Th 6d lies far down, among the s bands, which pull its lower mark down to −8.7 eV, and can pull its centre too, which comes out at −2.28 eV, so neither is given as a value.", "The highest energy at which Cs 5p holds most of the states is −7.70 eV, and the next band begins 4.75 eV above that."]}, "run_times": {"this_property": ["Our DFT code, r²SCAN+rVV10 single point with density of states (12 atoms, 108 k-points, 845-point k-mesh for the density of states): 46 s on 16 vCPUs (AMD EPYC)."]}}